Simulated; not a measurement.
{"formula": "CoPO4", "space_group": "Pna2_1", "property": "relaxed structure and formation energy", "method": {"name": "r²SCAN+U (U = 2.3 eV on Co)", "program": "dft", "known_error": "On oxides and halides with a U in our tests, it missed measured formation enthalpies by 0.03 eV per atom and volumes by 1% on average. Its competing phases and elements may have used any of our builds. Put on one zero, their energies agreed within 0.13 meV per atom in nine of ten, but about one magnetic run in fifty ended in another state."}, "notes": ["The hull is built from a list of measured and predicted phases of these elements, in the same method. Most of those were relaxed by a learned potential and then loosely by DFT, which in a few left the potential's cell as it was.", "The energies of the metals with a U, and of O₂, F₂ and Cl₂, each have a shift that is fitted to measured formation enthalpies.", "A label such as O1 counts that element's sites, in the structure's order.", "The formation energy is relative to Co's fitted energy, black P (measured enthalpies usually start from red P or else from white P, which lies higher) and O₂'s fitted energy.", "In our tests on oxides, the gap in r²SCAN with a U missed measured ones by 0.5 eV on average, and was about as often too wide as too narrow.", "r²SCAN+U can choose the wrong magnetic order, or give one to a crystal that really has none."], "caution": "Some of these results are doubtful; see the notes after them.", "values": {"formation_energy_eV_per_atom": -1.886, "energy_above_hull_meV_per_atom": 69, "band_gap_eV": 1.79, "gap_is_direct": true, "least_direct_gap_eV": 1.79, "density_g_per_cm3": 2.62, "volume_Å3_per_atom": 16.23, "magnetic_order": "antiferromagnetic", "kind_of_order_is_decided_in_this_method": true, "net_moment_μB_per_formula_unit": 0.0, "dimensions_of_bonding": 3, "is_polar": true, "nearest_neighbours_Å": {"P–O": 1.53, "Co–O": 1.83}, "neighbours": {"Co": "4 O (2 at 1.83 and 2 at 1.87 Å) [CoO₄ tetrahedron, angles 104 to 120°]", "P": "4 O (2 at 1.53, 1 at 1.54 and 1 at 1.55 Å)", "O1": "1 P at 1.55 Å and 1 Co at 1.83 Å (P–O–Co 132°)", "O2": "1 P at 1.53 Å and 1 Co at 1.87 Å (P–O–Co 130°)", "O3": "1 P at 1.53 Å and 1 Co at 1.87 Å (P–O–Co 135°)", "O4": "1 P at 1.54 Å and 1 Co at 1.83 Å (P–O–Co 132°)"}, "lowest_mixture_of_other_formulas": [{"formula": "Co2P2O7", "space_group": "P2_1/c", "share_of_atoms": 0.917, "formation_energy_eV_per_atom": -2.133, "structure_is_from": "the Materials Project"}, {"formula": "O2", "share_of_atoms": 0.083}], "energy_above_that_mixture_meV_per_atom": 69}, "structure": {"cell": {"a": 10.273, "b": 7.563, "c": 5.015}, "sites": [["Co", "4a", 0.1055, 0.1924, 0], ["P", "4a", 0.172, 0.9643, 0.5085], ["O", "4a", -0.0714, 0.1837, 0.9534], ["O", "4a", 0.1761, 1.004, 0.8081], ["O", "4a", 0.1363, 1.1335, 0.3573], ["O", "4a", 0.3064, 0.8959, 0.4205]], "relaxed_in": "r²SCAN+U (U = 2.3 eV on Co)", "before_relaxation": {"source": "a calculated one from the Alexandria database", "space_group": "Pna2_1", "cell": {"a": 10.648, "b": 7.526, "c": 5.268}, "sites": [["Co", "4a", 0.1665, 0.0496, 0], ["P", "4a", 0.1132, 0.8231, 0.4987], ["O", "4a", 0.0296, 0.2, 0.9498], ["O", "4a", 0.1385, 0.8596, 0.7836], ["O", "4a", 0.1648, 0.9805, 0.3396], ["O", "4a", 0.1772, 0.6452, 0.4278]]}}, "notes_on_the_results": {"notes": ["DFT reaches this structure both by itself and after a learned potential has taken the relaxation's first steps. No distortion of lower symmetry was looked for, except any that an order of spins or orbitals brings, so the crystal may be unstable against one.", "The crystal's relaxation moved far from the starting structure.", "Through its 4 O, Co shares corners with 4 P. Through its 4 O, P shares corners with 4 Co.", "Another structure of this formula, one from the Materials Project in space group Cmcm, lies 54 meV per atom below the crystal. That structure has a formation energy of −1.941 eV per atom and 10.6 Å³ per atom, and is listed with 12 atoms in its primitive cell. On its own mesh of k-points, that structure's gap is 1.4 eV in r²SCAN+U (a full calculation may find another magnetic order, and a gap that differs by about 1 eV).", "Another structure of this formula, one from the Materials Project in space group Pnma, lies 47 meV per atom below the crystal.", "Occupations of the d shells' natural orbitals, out of 1 for each spin, with U = 2.3 eV on Co: Co, majority 1.00 × 2, 0.99 × 3 and minority 1.00, 0.31, 0.25, 0.18, 0.17.", "The electrons with a U may settle in several states, and this is the lowest that a search found in this cell.", "The band gap is direct, at the zone-boundary point k = (0, 0, 0.5). Here k is in the reciprocal axes of the conventional cell."]}, "run_times": {"relaxation_and_ground_state": ["The learned potential PET-OMat, first guess at the structure, which DFT may not use (24 atoms): 15 s on 4 vCPUs (AMD EPYC).", "r²SCAN+U single point, 8 runs (24 atoms): from 9 s (45 k-points, light settings) to 23 s (45 k-points, spin-polarised, light settings) on 4 vCPUs (AMD EPYC), summing to 2.2 min.", "r²SCAN+U single point, 15 runs (spin-polarised): from 10 s (24 atoms, 45 k-points, light settings) to 78 s (48 atoms, 16 k-points, light settings) on 16 vCPUs, summing to 5.2 min.", "r²SCAN+U search for the lowest filling of the orbitals, 3 runs (24 atoms, 8 k-points, spin-polarised, light settings): 16 s to 4.8 min each on 4 vCPUs (AMD EPYC), summing to 7.5 min.", "r²SCAN+U relaxation, 3 runs (24 atoms, spin-polarised): from 10 s (45 k-points, 2 steps) to 84 s (18 k-points, 21 steps) on 16 vCPUs, summing to 3.0 min.", "r²SCAN+U single point with band energies, 2 runs (24 atoms, 96 k-points, spin-polarised): 32 s (bands at 75 k-points) and 47 s (bands at 17 k-points) on 16 vCPUs.", "Together these used 3.2 vCPU-hours."]}}